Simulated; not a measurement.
{"formula": "TlAuPuSe3", "space_group": "Cmcm", "property": "band gap", "method": {"name": "HSE06, without phonons or spin–orbit coupling", "program": "dft", "known_error": "We have no test on such magnets, and in our tests on four magnetic dioxides of actinides HSE06 missed the measured gap by 0.3 eV on average."}, "notes": ["The least direct gap is taken within one spin.", "Spin–orbit coupling, which is left out, may change this gap.", "HSE06's band edges were sought on its k-mesh, at points where the ground state's bands lie at or near their edges, and where its own levels pointed to a narrower gap. So a place that symmetry doesn't fix is usually taken from those bands, and is only rough.", "Coordinates of k are in the reciprocal axes of the conventional cell.", "The remaining notes are on the crystal's structure and ground state.", "A partly filled 5f shell has several states in r²SCAN, and a calculation can end in one that is up to 0.1 eV per atom above the lowest, with another gap and another ranking of the magnetic orders.", "r²SCAN puts the filled 5f levels of plutonium too high and the empty ones too low, so the real gap may be much wider than r²SCAN's.", "r²SCAN+rVV10 can choose the wrong magnetic order, or give one to a crystal that really has none."], "caution": "The crystal's structure or ground state is in some doubt; see the notes after the results.", "structure": {"cell": {"a": 4.179, "b": 14.027, "c": 10.749}, "sites": [["Tl", "4c", 0, 0.2502, 0.25], ["Au", "4c", 0, 0.5587, 0.25], ["Pu", "4a", 0, 0, 0], ["Se", "4c", 0, 0.9337, 0.25], ["Se", "8f", 0, 0.3651, 0.5363]], "relaxed_in": "r²SCAN+rVV10", "starting_structure": "a calculated one from the Alexandria database"}, "values": {"band_gap_eV": 0.21, "gap_type": "between opposite spins", "valence_top_at": "Γ", "conduction_bottom_at": "near k = (0.33, 1, 0)", "least_direct_gap_eV": 0.67, "least_direct_gap_at": "near k = (0.17, 0.17, 0)", "band_gap_with_spin_orbit_eV": null}, "ground_state": {"method": "r²SCAN+rVV10", "program": "dft", "energy_above_hull_meV_per_atom": 16, "band_gap_eV": 0.1, "band_gap_with_spin_orbit_eV": 0.13, "magnetic_order": "ferromagnetic", "kind_of_order_is_decided_in_this_method": false}, "notes_on_the_results": {"notes": ["The valence top is in the minority spin, and the conduction bottom in the other.", "HSE06 with spin–orbit coupling isn't set up here for magnets. The change that the coupling makes in r²SCAN+rVV10 would leave a gap of 0.24 eV, but what it does to this partly filled shell there needn't hold in HSE06.", "The remaining notes are on the crystal's structure and ground state.", "The ground state's moments on plutonium are the spins alone, without the orbital moments that spin–orbit coupling brings. The real moments on plutonium, and their order, may be quite different, or they may vanish.", "The magnetic order is undecided, since the states that were compared may fill their orbitals differently.", "A run with spin–orbit coupling can settle in several states, so it was started both afresh and from the saved density of a run without the coupling. The start from the density gives the values with the coupling, since it ended 16 meV per Pu atom below the fresh start, which had no gap, or one under 0.05 eV. These starts can't rule out a still lower state. Each run that read the density was on the DFT code, and its time includes a repeat of the run that saved it."]}, "run_times": {"this_property": ["HSE06 single point with band energies, 5 runs (12 atoms, 24 k-points, spin-polarised): from 11 min (bands at 6 k-points) to 19 min (bands at 10 k-points) on 16 vCPUs (Intel Xeon), summing to 69 min.", "PBEsol+U single point, 2 runs (12 atoms, 10 k-points, spin-polarised): 22 to 37 s each on 4 vCPUs (Intel Xeon).", "PBEsol+U search for the lowest filling of the orbitals (12 atoms, 10 k-points, spin-polarised, light settings): 5.2 min on 4 vCPUs (Intel Xeon).", "Together these used 19 vCPU-hours."]}}